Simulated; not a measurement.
{"formula": "Zn3BeSe4", "space_group": "I-42m", "property": "point defect", "of": {"defect": "Zn on Be's site"}, "method": {"name": "r²SCAN supercell at one k-point, searched from several starting structures in PBEsol, corrected for its size, and set against HSE06's band edges", "program": "VASP 6.6.1, with our DFT code for the band edges and the permittivity, and pydefect 0.10.1 for the correction"}, "notes": ["Charges from +2 to −2 were calculated, in a supercell of 48 atoms whose images lie 10.4 Å apart. There, at one mean-value k-point, away from Γ, VASP relaxed 17 defect structures with PBEsol, and then, with r²SCAN, the best at each charge that the defect held. A relaxation stops, often at its first step in the second functional, once it is predicted to gain under 4 meV more in the first or 8 meV in the second, and that gain is counted. One that runs out of steps may have up to 50 meV left. The size correction (after Kumagai and Oba) uses a static permittivity of 9.0 to 9.1 by axis.", "An electron that might trap itself beside it wasn't sought. Only the nearest neighbours are listed, so longer bonds may be left out. HSE06 often makes so wide a gap too narrow, by a few tenths of an eV or, in the widest, by over 2 eV, so levels may lie further from one edge or both than is given, and one just inside the true gap may be missed. The edges' error also passes into the formation energies of charged states, and of those with a shallow or localised carrier.", "The remaining notes are on the crystal's structure and ground state.", "The gap in r²SCAN is typically 20 to 30% too narrow, by our tests."], "caution": "Some of these results are doubtful; see the notes after them.", "structure": {"cell": {"a": 5.542, "c": 11.049}, "sites": [["Zn", "2a", 0, 0, 0], ["Zn", "4d", 0, 0.5, 0.25], ["Be", "2b", 0, 0, 0.5], ["Se", "8i", 0.2342, 0.2342, 0.3815]], "relaxed_in": "r²SCAN", "starting_structure": "a calculated one from the Alexandria database"}, "values": {"host_band_gap_eV": 2.98, "stable_charges": [0], "transition_levels": [], "formation_energy_with_fermi_level_at_valence_band_top_eV": {"0": 0.05}, "formation_energy_with_fermi_level_in_mid_gap_eV": 0.05, "growth_for_these_energies": {"favours_the_defect": "most", "chemical_potentials_from_elements_at_0_K_eV": {"Zn": 0.0, "Be": -0.18}, "in_equilibrium_with": ["the phases into which the crystal would decompose, in its place", "solid BeSe from the Materials Project", "solid ZnSe from the Materials Project"]}}, "ground_state": {"method": "r²SCAN", "program": "our DFT code", "energy_above_hull_meV_per_atom": 10, "magnetic_order": "none"}, "notes_on_the_results": {"notes": ["Aligned by the mean electrostatic potential, HSE06's valence-band top lies 0.33 eV below r²SCAN's, and its conduction-band bottom 0.18 eV above r²SCAN's, whose gap is 2.47 eV with the supercell's settings. Unless it is said below, a deep level stays put while those edges move, so its depth changes by that edge's shift.", "The defect is neutral at every Fermi level, with no level in the gap.", "At a charge of 0, it has 4 Se at 2.42 Å, where Be had 4 Se at 2.25 Å.", "These energies put the crystal 10 meV per atom above its competing phases of other formulas, which is within the functional's error, so it is taken as level with them, which narrows the chemical potentials' range or fixes them.", "With the Fermi level at the valence-band top, the formation energy is 4.17 eV at a charge of −1 and 7.39 eV at −2. By these runs those charges are never stable, and in a larger cell the defect may not keep them."], "on_the_method": {"known_error": "This sort of defect wasn't checked systematically, but donors' levels deeper than 0.1 eV were 0.4 eV from measured ones on average, and anion vacancies' 0.6 eV; formation energies were 0.5 eV off for Schottky and Frenkel pairs, nearly all in halides, and a like calculation of neutral oxygen vacancies was 0.8 eV off."}}, "run_times": {"this_property": ["Our DFT code, r²SCAN single point (8 atoms, 75 k-points): 7 s on 4 vCPUs (AMD EPYC).", "Our DFT code, HSE06 single point (8 atoms, 75 k-points): 23 s on 16 vCPUs (AMD EPYC).", "Our DFT code, r²SCAN single point with band energies (8 atoms, 147 k-points, bands at 4 k-points): 8 s on 4 vCPUs (AMD EPYC).", "Our DFT code, r²SCAN DFPT Γ-point phonons, permittivity and Born charges with their ground state (8 atoms, 5×5×5 k-mesh, further k-points of its own for the field's response): 26 s on 16 vCPUs (AMD EPYC).", "pydefect, finite-size charge corrections, 15 runs: 2 s each on 4 vCPUs (AMD EPYC), summing to 30 s.", "Its runs, timed or not, include those on the perfect crystal, and any on an element, but not those behind its hull of competing phases."]}}